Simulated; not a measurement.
{"formula": "Mn2Nb3VO12", "space_group": "Pc", "property": "Bader charges", "method": {"name": "r²SCAN+U (U = 1.7 eV on Mn and 1 eV on V), with Bader's analysis of the density", "program": "our DFT code", "known_error": "In our tests on over 100 crystals, our DFT code's and VASP's mean charges of an element differed by 0.01 e in the median, and by about 0.3 e at most, in perchlorates, where our DFT code's match a calculation with all the electrons."}, "notes": ["Sites are numbered by element in the order of the structure's list, and are given only where an element's atoms differ by 0.05 e or more.", "A Bader charge is not an oxidation state: in a salt it's usually smaller, and in an alloy it also counts how the atoms share the space.", "Our own script averages the atoms' charges, and gives any maximum of the density on a bond between two like atoms of a non-metal or metalloid to those atoms.", "The remaining notes are on the crystal's structure and ground state.", "In our tests on oxides of divalent Mn or Ni, the gap in r²SCAN with a U was mostly too narrow, by up to 1.8 eV.", "r²SCAN+U can choose the wrong magnetic order, or give one to a crystal that really has none."], "caution": "The crystal's structure or ground state is in some doubt; see the notes after the results.", "structure": {"cell": {"a": 14.296, "b": 5.731, "c": 5.009, "beta": 90.3}, "sites": [["Mn", "2a", 0, 0.1811, 0], ["Mn", "2a", 0.4871, 0.3173, 0.4928], ["Nb", "2a", 0.322, 0.1892, 0.9837], ["Nb", "2a", 0.6542, 0.1863, 1.0027], ["Nb", "2a", 0.8341, 0.3136, 0.5057], ["V", "2a", 0.1526, 0.3258, 0.4946], ["O", "2a", 0.0788, 0.1333, 0.3556], ["O", "2a", 0.0913, 0.4016, 0.7906], ["O", "2a", 0.2305, 0.3731, 0.1659], ["O", "2a", 0.2394, 0.1388, 0.6437], ["O", "2a", 0.3871, 0.0957, 0.2998], ["O", "2a", 0.4057, 0.3878, 0.838], ["O", "2a", 0.5727, 0.3861, 0.1516], ["O", "2a", 0.5903, 0.0991, 0.681], ["O", "2a", 0.7392, 0.1247, 0.3301], ["O", "2a", 0.7503, 0.376, 0.83], ["O", "2a", 0.8984, 0.3999, 0.1851], ["O", "2a", 0.9166, 0.1125, 0.6572]], "relaxed_in": "r²SCAN+U (U = 1.7 eV on Mn and 1 eV on V)", "starting_structure": "a calculated one from the Open Quantum Materials Database"}, "values": {"mean_charges_e": {"Mn": 1.65, "Nb": 2.84, "V": 2.36, "O": -1.18}, "charges_of_unlike_sites_e": {"O1": -1.02, "O2": -1.1, "O3": -1.19, "O4": -1.15, "O5": -1.23, "O6": -1.17, "O7": -1.16, "O8": -1.23, "O9": -1.25, "O10": -1.26, "O11": -1.23, "O12": -1.17}, "mean_basin_volumes_Å3": {"Mn": 9.6, "Nb": 9.3, "V": 6.5, "O": 12.6}}, "ground_state": {"method": "r²SCAN+U", "program": "our DFT code", "energy_above_hull_meV_per_atom": 9, "magnetic_order": "ferrimagnetic", "kind_of_order_is_decided_in_this_method": false}, "notes_on_the_results": {"notes": ["The remaining notes are on the crystal's structure and ground state.", "The magnetic order is undecided, since the lowest states are too close to rank with confidence.", "The gap depends on the order: in r²SCAN+U and on the same k-points, another state, with opposed spins and no net moment, has a gap that is 0.10 eV narrower."]}, "run_times": {"this_property": ["Our DFT code, r²SCAN+U single point with Bader charges (36 atoms, 100 k-points, spin-polarised): 6.4 min on 16 vCPUs (Intel Xeon)."]}}